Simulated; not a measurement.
{"formula": "MgRh3In3", "space_group": "R-3m", "property": "relaxed structure and formation energy", "method": {"name": "r²SCAN", "program": "dft", "known_error": "On alloys and other crystals with few anions or none in our tests, it missed measured formation enthalpies by 0.05 eV per atom and volumes by 1.5% on average. Its competing phases and elements may have used one too. Put on one zero, their energies agreed within 0.13 meV per atom in nine of ten, but about one magnetic run in fifty ended in another state."}, "notes": ["A learned potential took the relaxation's first steps, and DFT finished it. No distortion of lower symmetry was looked for, except any that an order of spins or orbitals brings, so the crystal may be unstable against one.", "The hull is built from a list of measured and predicted phases of these elements, in the same method. Most of those were relaxed by a learned potential and then loosely by DFT, which in a few left the potential's cell as it was.", "In our tests the cohesive energies of 22 transition metals missed by 0.4 eV per atom on average, and a compound carries its elements' errors in proportion.", "The states at the Fermi level are averaged over about 0.1 eV.", "The formation energy is relative to hcp Mg, fcc Rh and tetragonal In.", "Our list of phases has no other structure of this formula, so none was compared."], "caution": "Some of these results are doubtful; see the notes after them.", "structure": {"cell": {"a": 8.947, "c": 5.457}, "sites": [["Mg", "3a", 0, 0, 0], ["Rh", "9d", 0.5, 0, 0.5], ["In", "9e", 0.5, 0, 0]], "relaxed_in": "r²SCAN", "before_relaxation": {"source": "a calculated one from the Alexandria database", "space_group": "R-3m", "cell": {"a": 9.026, "c": 5.511}, "sites": [["Mg", "3a", 0, 0, 0], ["Rh", "9d", 0.5, 0, 0.5], ["In", "9e", 0.5, 0, 0]]}}, "values": {"formation_energy_eV_per_atom": -0.531, "energy_above_hull_meV_per_atom": 17, "cohesive_energy_eV_per_atom": 4.13, "band_gap_eV": 0.0, "states_at_fermi_level_per_eV_per_atom": 0.4, "unenhanced_sommerfeld_coefficient_mJ_per_K2_per_mol_of_atoms": 0.93, "density_g_per_cm3": 8.92, "volume_Å3_per_atom": 18.02, "magnetic_order": "ferromagnetic", "kind_of_order_is_decided_in_this_method": true, "net_moment_μB_per_formula_unit": 0.51, "dimensions_of_bonding": 3, "is_polar": false, "nearest_neighbours_Å": {"Rh–In": 2.73, "Mg–Rh": 2.74}, "neighbours": {"Mg": "6 Rh at 2.74 Å and 6 In at 3.16 Å", "Rh": "6 In (2 at 2.73 and 4 at 2.74 Å), 2 Mg at 2.74 Å and 4 Rh at 3.16 Å [distorted cuboctahedron]", "In": "6 Rh (2 at 2.73 and 4 at 2.74 Å), 4 In at 3.16 Å and 2 Mg at 3.16 Å"}, "lowest_mixture_of_other_formulas": [{"formula": "MgRh3In2", "space_group": "P-3m1", "share_of_atoms": 0.686, "formation_energy_eV_per_atom": -0.603, "structure_is_by_analogy": true}, {"formula": "RhIn3", "space_group": "P4_2/mnm", "share_of_atoms": 0.229, "formation_energy_eV_per_atom": -0.392, "structure_is_from": "the Materials Project"}, {"formula": "MgRhIn", "space_group": "P4_2/mmc", "share_of_atoms": 0.086, "formation_energy_eV_per_atom": -0.513, "structure_is_from": "Alexandria"}], "energy_above_that_mixture_meV_per_atom": 17}, "notes_on_the_results": {"notes": ["The relaxed crystal is itself among the listed phases, one from Alexandria.", "DFT often gives a metal weak moments that the real one lacks, so this one's may not be real."]}, "run_times": {"relaxation_and_ground_state": ["The learned potential PET-MAD, first guess at the structure, which DFT may not use (7 atoms): 9 s on 4 vCPUs (AMD EPYC).", "r²SCAN single point, 9 runs: from 9 s (7 atoms, 7×7×7 k-mesh, light settings) to 28 s (7 atoms, 9×9×9 k-mesh, spin-polarised) on 4 vCPUs (AMD EPYC), summing to 2.3 min.", "r²SCAN single point, 4 runs (spin-polarised, light settings): from 10 s (7 atoms, 7×7×7 k-mesh) to 17 s (14 atoms, 128 k-points) on 16 vCPUs (AMD EPYC), summing to 54 s.", "r²SCAN relaxation (7 atoms, 7×7×7 k-mesh, spin-polarised, 4 steps): 9 s on 16 vCPUs (Intel Xeon).", "r²SCAN single point with band energies (7 atoms, 9×9×9 k-mesh, bands at 189 k-points, spin-polarised): 14 s on 16 vCPUs (AMD EPYC).", "Together these used 30 vCPU-minutes."]}}